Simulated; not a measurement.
{"formula": "BaMoSbO6", "space_group": "P312", "property": "dielectric response", "method": {"name": "r²SCAN+U (U = 2.7 eV on Mo) finite displacements for the vibrations and the Born charges, by forces and Berry phases, and HSE06 perturbation theory for the electronic permittivity, at 0 K, in its magnetic order and averaged over that order's domains", "program": "dft", "known_error": "In our tests of this method on magnetic insulators in which HSE06 gave a value, most of them with a U, the electronic permittivity was typically 5% from the measured one (12 crystals, whose mean errors reached 10%), and the static one typically 7% (15, many measured at room temperature, whose mean errors reached 21%), but no tested crystal had a moment on a 4d or 5d metal."}, "notes": ["Perturbation theory here doesn't take r²SCAN with spin, so the electronic permittivity is HSE06's, on the same structure.", "The indices and the reflectance, at normal incidence, hold well below the gap and above the vibrations, and the polarisability is by Clausius and Mossotti's relation. A single permittivity is a mean over directions, and the single index and the reflectance follow from the mean electronic permittivity. The principal indices are listed lowest first, and the birefringence is their spread.", "Tensors have x along a and y in the plane of a and b, and a Born tensor is that of the atom at its site's listed position, with a row for each direction of the field.", "The listed frequencies are harmonic, at Γ and transverse, with each degenerate set given once. Stability away from Γ wasn't calculated.", "The static permittivity is for a cell that keeps its shape, so it leaves out any part from a piezoelectric strain.", "The values leave out spin–orbit coupling.", "The remaining notes are on the crystal's structure and ground state.", "The gap in r²SCAN+U may be too narrow, but a U on Mo or W can also open a gap in a crystal that is really a metal.", "r²SCAN+U can choose the wrong magnetic order, or give one to a crystal that really has none.", "A U can give moments to a compound with one d electron that really has none, as it does the metal SrVO₃, and VO₂, whose ions really pair."], "structure": {"cell": {"a": 5.363, "c": 5.655}, "sites": [["Ba", "1a", 0, 0, 0], ["Mo", "1d", "1/3", "2/3", 0.5], ["Sb", "1f", "2/3", "1/3", 0.5], ["O", "6l", 0.0018, 0.4016, 0.6978]], "relaxed_in": "r²SCAN+U (U = 2.7 eV on Mo)", "starting_structure": "a calculated one from the Alexandria database"}, "values": {"static_permittivity": 12.4, "electronic_permittivity": 3.78, "ionic_permittivity": 8.6, "refractive_index": 1.95, "principal_refractive_indices": [1.746, 2.037, 2.037], "birefringence": 0.292, "reflectance_below_the_gap": 0.103, "electronic_polarisability_Å3_per_formula_unit": 16.2, "static_permittivity_tensor": [[14.2, 0, 0], [0, 14.2, 0], [0, 0, 8.67]], "electronic_permittivity_tensor": [[4.15, 0, 0], [0, 4.15, 0], [0, 0, 3.05]], "born_charges_e": [{"site": "Ba", "mean": 2.89, "tensor": [[2.63, 0, 0], [0, 2.63, 0], [0, 0, 3.43]]}, {"site": "Mo", "mean": 4.98, "tensor": [[5.68, 0, 0], [0, 5.68, 0], [0, 0, 3.6]]}, {"site": "Sb", "mean": 4.45, "tensor": [[5.59, 0, 0], [0, 5.59, 0], [0, 0, 2.18]]}, {"site": "O", "mean": -2.06, "tensor": [[-2.4, -0.71, 0.24], [-0.88, -2.23, 0.75], [0.06, 0.65, -1.54]]}], "infrared_active_frequencies_cm-1": [85, 101, 138, 185, 222, 285, 323, 419, 492, 536, 573, 589, 649], "permittivity_that_each_adds": [2.62, 1.36, 0.03, 0.14, 0.1, 0.55, 0.95, 1.6, 0.01, 0.84, 0.03, 0.35, 0.02], "other_optical_frequencies_cm-1": [235, 658, 695], "highest_polar_longitudinal_frequency_cm-1": 694}, "ground_state": {"method": "r²SCAN+U", "program": "dft", "energy_above_hull_meV_per_atom": 70, "magnetic_order": "antiferromagnetic"}, "notes_on_the_results": {"notes": ["Of the 8.60 that the ions add to the mean permittivity, 2.62 comes from the vibration at 85 cm⁻¹ (kinetic energy 69% Ba, 12% Sb and 10% O), 1.60 from that at 419 cm⁻¹ (91% O) and 1.36 from that at 101 cm⁻¹ (62% Ba and 23% O). The polar vibrations' mean frequency, weighted by what each adds and taken over inverse squares, is 127 cm⁻¹.", "The lowest optical vibration's kinetic energy is 69% Ba, 12% Sb and 10% O, and the highest one's 100% O.", "For comparison, the crystal was relaxed again and calculated wholly in PBEsol, with a U of 4.38 eV on Mo. Its volume there is 1.1% smaller. Its gap on the k-mesh is then 1.72 eV. That gives a mean electronic permittivity of 4.25 and a static one of 13.6, with the lowest vibration at 82 cm⁻¹. That relaxation, and any run in PBEsol with phonons or Berry phases, count in this record's times, but not in its values."]}, "run_times": {"this_property": ["r²SCAN+U finite-difference Γ-point phonons with their ground state (18 atoms, 72 k-points, spin-polarised): 7.8 min on 16 vCPUs (Intel Xeon).", "r²SCAN+U single point with Berry-phase polarisation, 28 runs (18 atoms, 6×6×6 k-mesh, spin-polarised): 29 s to 3.0 min each on 16 vCPUs, summing to 40 min.", "HSE06 single point (18 atoms, 18 k-points, spin-polarised): 3.8 min on 16 vCPUs (Intel Xeon).", "HSE06 DFPT permittivity and Born charges with their ground state (18 atoms, 18 k-points, further k-points of its own for the field's response, spin-polarised): 5.5 min on 32 vCPUs (Intel Xeon).", "PBEsol+U single point, 4 runs (18 atoms, spin-polarised): from 9 s (24 k-points, light settings) to 18 s (36 k-points) on 4 vCPUs (AMD EPYC), summing to 52 s.", "PBEsol+U single point (18 atoms, 147 k-points, spin-polarised): 15 s on 16 vCPUs (AMD EPYC).", "PBEsol+U search for the lowest filling of the orbitals, 2 runs (18 atoms, 12 k-points, spin-polarised, light settings): 8 to 43 s each on 4 vCPUs (AMD EPYC).", "PBEsol+U relaxation (18 atoms, 36 k-points, spin-polarised, 5 steps): 11 s on 16 vCPUs (AMD EPYC).", "PBEsol+U single point with band energies, 3 runs (18 atoms, 147 k-points, spin-polarised): from 23 s (bands at 34 k-points) to 40 s (bands at 110 k-points) on 16 vCPUs (AMD EPYC), summing to 92 s.", "PBEsol+U DFPT Γ-point phonons, permittivity and Born charges with their ground state (18 atoms, 72 k-points, further k-points of its own for the field's response, spin-polarised): 1.9 min on 16 vCPUs (Intel Xeon).", "Together these used 18 vCPU-hours."]}}